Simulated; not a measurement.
{"formula": "FeO", "space_group": "P2_1/m", "property": "sound speeds, the Debye temperature, and rough estimates of the thermal conductivity", "method": {"name": "Christoffel's equation for sound, starting from the crystal as relaxed in LAK", "program": "VASP 6.6.1", "in_general": "The elastic constants, from strained cells in the ground state's own method, give the speeds and the Debye temperature. Cahill's model gives the conductivity of a glass, and Slack's formula a rough one for the crystal, with no scattering calculated and the anharmonicity guessed from Poisson's ratio. In our test on 51 measured crystals, with r²SCAN's elastic constants, Slack's was typically off by a factor of 2.6, either way. The ground state's own program gives the stresses. Our own scripts fit the elastic constants to them, and apply the published formulas.", "caveats": ["The ground state's runs didn't search the filling of the open d or f shell, so a state of lower energy, perhaps with a gap, may have been missed.", "Real wüstite lacks some of its Fe. This is ideal FeO, starting from the slightly rhombohedral cell that was measured at 10 K."]}, "structure": {"cell": {"a": 3.058, "b": 2.946, "c": 4.424, "beta": 97.12}, "sites": [["Fe", "2e", 0.1971, 0.25, 0.2128], ["O", "2e", 0.2897, 0.25, 0.7258]], "relaxed_in": "LAK", "starting_structure": "a measured one from the Crystallography Open Database"}, "values": {"longitudinal_sound_speed_of_a_polycrystal_in_km/s": null, "shear_sound_speed_of_a_polycrystal_in_km/s": null, "Debye_mean_of_the_sound_speeds_in_km/s": null, "highest_sound_speed_in_any_direction_in_km/s": null, "lowest_sound_speed_in_any_direction_in_km/s": null, "acoustic_impedance_of_a_polycrystal_in_MRayl": null, "Debye_temperature_from_the_elastic_constants_in_K": null, "least_lattice_thermal_conductivity_at_300_K_by_Cahill's_model_in_W/(m_K)": null, "lattice_thermal_conductivity_at_300_K_by_Slack's_formula_in_W/(m_K)": null}, "notes_on_the_results": {"notes": ["Sound, from the elastic constants by VASP's LAK: not settled, since a strained cell's calculation failed."]}, "run_times": {"this_calculation": ["The learned potential PET-OMat, finite-difference Hessian to precondition DFT's relaxation, 7 runs (8 atoms): 9 s each on 4 vCPUs (AMD EPYC), summing to 63 s.", "VASP, LAK relaxation in a fixed cell for the elastic constants, 6 runs (8 atoms, 4,048 k-points, spin-polarised): from 63 min (3 steps) to 5.3 h (6 steps) on 32 vCPUs, summing to 17 h.", "VASP, LAK relaxation in a fixed cell for the elastic constants, unfinished (8 atoms, 4,048 k-points, spin-polarised): 10 h on 32 vCPUs (AMD EPYC).", "Together these used 871 vCPU-hours."]}}